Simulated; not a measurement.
{"formula": "Nb6GaGe", "space_group": "Pm-3", "property": "optical response and colour of a metal", "method": {"name": "r²SCAN", "program": "dft", "known_error": "In our tests on 21 metals, its reflectance near 633 nm missed the measured one by 4 percentage points in the median, but by 19 to 28 in copper, TiN and AuAl₂, and in an earlier test by 38 in VN."}, "notes": ["The spectrum is that of independent particles, without local fields or spin–orbit coupling. The free electrons' damping isn't calculated, but taken as 0.1 eV. The transitions between bands are smeared by 0.1 eV, and their lifetimes, which would smooth peaks and dips, are left out.", "A reflectance is a flat surface's at normal incidence, and the colour is that of its mirror reflection in daylight. They and ε are means over polarisations. The film is free-standing and has that mean ε, and the sunlight is AM1.5G. The sphere is far smaller than the wavelength, and a value for a range is a mean over photon energy. The dip is the lowest clear local minimum from 390 to 750 nm, and its place is only rough.", "The lowest plasmon is taken as the first energy at which ε₁ rises through zero with an ε₂ under 2, or under 5 if that zero is sharp. The strongest peak of energy loss can lie far higher. Over 8 eV ε₁ often grazes zero, so the plasmon can be many eV wide, and another zero could have counted. Its energy hasn't been tested against measurement."], "structure": {"cell": {"a": 5.154}, "sites": [["Nb", "6f", 0.2533, 0, 0.5], ["Ga", "1a", 0, 0, 0], ["Ge", "1b", 0.5, 0.5, 0.5]], "relaxed_in": "r²SCAN", "starting_structure": "a calculated one from the Materials Project"}, "values": {"unscreened_plasma_energy_of_free_electrons_eV": 4.01, "lowest_plasmon_eV": 19.6, "interband_onset_eV": null, "reflectance_percent": {"450 nm": 53, "550 nm": 57, "633 nm": 57, "650 nm": 56}, "permittivity_at_633_nm": {"ε1": 2.0, "ε2": 26}, "dip_in_reflectance": {"wavelength_nm": 480, "reflectance_percent": 52}, "interband_ε2": {"0.5 eV": 113, "0.75 eV": 57, "1 eV": 33, "1.25 eV": 36, "1.5 eV": 33, "2 eV": 26, "3 eV": 22, "5 eV": 10}, "colour_CIELAB": {"L*": 80, "a*": 0, "b*": 3, "C*": 3}, "sunlight_absorbed_by_an_opaque_piece_percent": 38, "daylight_through_a_10_nm_film_percent": 18, "absorption_of_a_small_sphere_in_water_um2_per_um3": {"400 to 700 nm": 11, "700 to 1350 nm": 4.4}, "mean_interband_ε2_from_800_to_2500_nm": 48}, "ground_state": {"method": "r²SCAN", "program": "dft", "energy_above_hull_meV_per_atom": 51, "magnetic_order": "none"}, "notes_on_the_results": {"notes": ["The mean ε₁ first rises through zero at 1.82 eV, but with an ε₂ of 24 that is too damped to count as a plasmon. The lowest zero that is sharp, or has little loss, is the plasmon at 19.60 eV.", "The mean ε₂ of the transitions between bands is already over 1 at 0.3 eV, the lowest energy that is looked at, so no onset is given. A clear window, in which it stays under 1 just above the plasmon, is looked for only where the plasmon lies under 5 eV.", "The absorption of a small sphere of it in water has no strong, clear peak between 0.5 and 5 eV, but rises to 53 μm² per μm³ by 5 eV. The sphere's plasmon needs ε₁ near −3.5 and a small ε₂."]}, "run_times": {"this_property": ["r²SCAN single point with independent-particle optics (8 atoms, 432 k-points, 125 bands, k·p interpolation between the k-points): 60 s on 4 vCPUs (Intel Xeon)."]}}